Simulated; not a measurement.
{"formula": "Y(CN2)F", "space_group": "Cmcm", "property": "refractive index and optical absorption", "method": {"name": "r²SCAN by independent particles, moved to HSE06's gap, without excitons, local fields, phonons or spin–orbit coupling", "program": "dft", "known_error": "In our tests on 54 crystals with direct gaps over 1.2 eV, it missed the refractive index measured below the gap by 3% on average, while Abbe numbers were about a quarter too high, and absorption near the edge was often only half the measured."}, "notes": ["Local fields, which are strong in a molecule or a molecular ion, would lower the index most along its bonds, and can halve the birefringence.", "The onsets rest on HSE06's gap, which is too narrow in such halides, and leave out excitons, which lower a real edge and so take back part of that error. In our tests on five, that gap lay from 1.5 eV under the measured edge of absorption to 0.3 above it.", "Coordinates of k are in the reciprocal axes of the conventional cell.", "The remaining notes are on the crystal's structure and ground state.", "The gap in r²SCAN is typically 20 to 30% too narrow, by our tests."], "values": {"refractive_index_at_long_wavelengths": 1.98, "electronic_permittivity": 3.92, "refractive_index_at_589_nm": 2.02, "refractive_index_at_589_nm_by_polarisation": {"along a": 1.81, "along b": 2.33, "along c": 1.89}, "birefringence_at_long_wavelengths": 0.474, "birefringence_at_589_nm": 0.523, "abbe_number": 32, "onset_of_direct_absorption_at_1_per_μm_eV": 4.97, "onset_above_band_gap_eV": 0.89, "onset_of_direct_absorption_at_10_per_μm_eV": 5.5, "direct_absorption_at_589_nm_per_μm": 0, "efficiency_of_an_ideal_solar_cell_0.5_μm_thick_by_direct_absorption_percent": 0.0}, "structure": {"cell": {"a": 3.49, "b": 9.076, "c": 7.433}, "sites": [["Y", "4c", 0, 0.2688, 0.25], ["C", "4a", 0, 0, 0], ["N", "8f", 0, 0.127, 0.5543], ["F", "4c", 0, 0.612, 0.25]], "relaxed_in": "r²SCAN", "starting_structure": "a calculated one from the Alexandria database"}, "ground_state": {"method": "r²SCAN", "program": "dft", "energy_above_hull_meV_per_atom": 17, "magnetic_order": "none"}, "notes_on_the_results": {"notes": ["Every transition is moved up by 0.79 eV, which makes the least direct gap 4.08 eV, as in HSE06. That is also its band gap.", "The transition across r²SCAN's least direct gap, at the zone-boundary point k = (0, 1, 0), is weak: its Kane energy 2|p|²/m is 0.21 eV, as a mean over polarisations (0.00 along a, 0.00 along b and 0.63 along c). The first transition at that point whose mean Kane energy is 1 eV or more lies 1.40 eV higher.", "Direct absorption that is under 1 per μm, but can still matter in a thick piece, begins at the least direct gap of 4.08 eV.", "Some polarisation reaches 1 per μm at 4.41 eV, and at 5.17 eV all of them do, a spread of 0.75 eV. By axis, it is first reached at 4.72 eV along a, 5.17 eV along b and 4.41 eV along c.", "Up to 11 eV, the mean ε₂, smoothed by 0.1 eV, has peaks of 5.4 at 6.4 eV and 5.8 at 7.6 eV."]}, "run_times": {"this_property": ["HSE06 single point (10 atoms, 48 k-points): 8 s on 16 vCPUs (AMD EPYC).", "r²SCAN single point with independent-particle optics (10 atoms, 144 k-points, 70 bands, k·p interpolation between the k-points): 32 s on 4 vCPUs (AMD EPYC).", "r²SCAN single point with independent-particle optics (10 atoms, 144 k-points, 1 k-point for the optics, 26 empty bands): 9 s on 4 vCPUs (AMD EPYC).", "Together these used 4.9 vCPU-minutes."]}}